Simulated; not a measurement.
{"formula": "Zn3InGaO6", "space_group": "R3m", "property": "point defect", "of": {"defect": "In vacancy"}, "method": {"name": "r²SCAN supercell at one k-point, searched from several starting structures in PBEsol, corrected for its size, and set against HSE06's band edges", "program": "VASP 6.6.1, with our DFT code for the band edges and the permittivity, and pydefect 0.10.1 for the correction"}, "notes": ["Charges from +3 to −3 were calculated, in a supercell of 99 atoms whose images lie 9.9 Å apart. There, at one mean-value k-point, away from Γ, VASP relaxed 53 defect structures with PBEsol, and then, with r²SCAN, the best at each charge that the defect held. A relaxation stops, often at its first step in the second functional, once it is predicted to gain under 4 meV more in the first or 8 meV in the second, and that gain is counted. One that runs out of steps may have up to 50 meV left. The size correction (after Kumagai and Oba) uses a static permittivity of 9.6 to 11.5 by axis.", "O₂ is taken as no richer than at 1000 K and 1 bar, and all else is at 0 K.", "The remaining notes are on the crystal's structure and ground state.", "The gap of an oxide of Zn, Cd, In or tetravalent Sn in r²SCAN is often half the real one."], "caution": "Some of these results are doubtful; see the notes after them.", "structure": {"cell": {"a": 3.288, "c": 41.393}, "sites": [["Zn", "3a", 0, 0, 0], ["Zn", "3a", 0, 0, 0.1243], ["Zn", "3a", 0, 0, 0.5197], ["In", "3a", 0, 0, 0.2599], ["Ga", "3a", 0, 0, 0.3955], ["O", "3a", 0, 0, 0.0624], ["O", "3a", 0, 0, 0.1719], ["O", "3a", 0, 0, 0.3481], ["O", "3a", 0, 0, 0.4431], ["O", "3a", 0, 0, 0.5671], ["O", "3a", 0, 0, 0.9528]], "relaxed_in": "r²SCAN", "starting_structure": "a calculated one from the Materials Project"}, "values": {"host_band_gap_eV": 2.8, "stable_charges": null, "transition_levels": [{"charges": "+2/+1", "above_valence_band_eV": null, "below_conduction_band_eV": null}, {"charges": "+1/-1", "above_valence_band_eV": null, "below_conduction_band_eV": null}, {"charges": "-1/-2", "above_valence_band_eV": null, "below_conduction_band_eV": null}, {"charges": "-2/-3", "above_valence_band_eV": null, "below_conduction_band_eV": null}], "formation_energy_with_fermi_level_at_valence_band_top_eV": {"+2": null, "+1": null, "0": 6.78, "-1": null, "-2": null, "-3": null}, "formation_energy_with_fermi_level_in_mid_gap_eV": null, "growth_for_these_energies": {"favours_the_defect": "most", "chemical_potentials_from_elements_at_0_K_eV": {"In": -2.98}, "in_equilibrium_with": ["the phases into which the crystal would decompose, in its place", "O₂ gas at 1000 K and 1 bar", "solid In₂O₃ from the Materials Project"]}, "opposite_growth": {"chemical_potentials_from_elements_at_0_K_eV": {"In": -0.03}, "in_equilibrium_with": ["the phases into which the crystal would decompose, in its place", "solid In₂O₃ from the Materials Project", "solid InO from Alexandria"], "adds_to_formation_energy_eV": 2.95}, "unpaired_electrons": {"+2": null, "+1": 2, "-1": null, "-2": null, "-3": null}}, "ground_state": {"method": "r²SCAN", "program": "our DFT code", "energy_above_hull_meV_per_atom": 14, "magnetic_order": "none"}, "notes_on_the_results": {"notes": ["Aligned by the mean electrostatic potential, HSE06's valence-band top lies 0.92 eV below r²SCAN's, and its conduction-band bottom 0.32 eV above r²SCAN's, whose gap is 1.55 eV with the supercell's settings. Unless it is said below, a deep level stays put while those edges move, so its depth changes by that edge's shift.", "At a charge of −3, its 6 nearest O (at first 2.19 Å away) move about 0.25 Å outwards. At a charge of −2, with one unpaired electron and 60% of the atoms' spin on four O, its 6 nearest O (at first 2.19 Å away) move about 0.25 Å outwards. At a charge of −1, with two unpaired electrons and 68% of the atoms' spin on six O, its 6 nearest O (at first 2.19 Å away) move about 0.2 Å outwards. At a charge of +1, with two unpaired electrons and 50% of the atoms' spin on one O, one O atom nearby moves 2.4 Å, into the empty site, and then has 1 O at 1.32 Å. At a charge of +2, with one unpaired electron and 53% of the atoms' spin on two O, one O atom nearby moves 2.1 Å, into the empty site, and then has 2 O at 1.49 Å.", "These energies put the crystal 14 meV per atom above its competing phases of other formulas, which is within the functional's error, so it is taken as level with them, which narrows the chemical potentials' range or fixes them.", "At a charge of +1 at least one starting structure didn't settle, or rearranged the whole cell, and is left out. At a charge of −1 or above, the vacancy's holes can bond the anions around it in many ways. So further starting structures brought those anions together, or moved one towards the empty site. The most promising new structures, if any, were also relaxed in r²SCAN, and count where it finds them clearly lower. A still lower one isn't ruled out.", "This method gives each carrier all of its band edge's move from r²SCAN to HSE06, or none of it, though a carrier may really take a part. Carriers that several atoms near the defect share are given none, which may leave the calculated state too low at a charge of +2, +1, 0, −1 and −2. So the energy at a charge of +2, +1, −1 or −2 turns on that, and isn't settled. That leaves the list of stable charges and the levels (+2/+1), (+1/−1), (−1/−2) and (−2/−3) unsettled.", "With the Fermi level at the conduction-band bottom, Ga on In's site and a distant vacancy of Ga together seem to cost less, so there this vacancy may turn into such a pair.", "These numbers aren't settled, and are only for information. The charges that came out stable are +2, +1, −1, −2 and −3.", "The size correction reaches 2.5 eV, so the energy at a charge of −3 is less sure. Each charge's spin was chosen at a k-point that splits degenerate levels, and in PBEsol unless another came close there, so a higher one may be the true one. Only the nearest neighbours are listed, so longer bonds may be left out. HSE06 often makes so wide a gap too narrow, by a few tenths of an eV or, in the widest, by over 2 eV, so levels may lie further from one edge or both than is given, and one just inside the true gap may be missed. The edges' error also passes into the formation energies of charged states, and of those with a shallow or localised carrier.", "Separate calculations, on this crystal or similar ones, suggest that, at a charge of +3, +2, −1, −2 or −3, the vacancy may have a lower structure than this search found. So the values that this is estimated to change most aren't given, and others may be off by some tenths of an eV. The other values and notes are for the structures that were found, which may persist behind a barrier that wasn't calculated."], "on_the_method": {"known_error": "This sort of defect wasn't checked systematically, but donors' levels deeper than 0.1 eV were 0.4 eV from measured ones on average, and anion vacancies' 0.6 eV; formation energies were 0.5 eV off for Schottky and Frenkel pairs, nearly all in halides, and a like calculation of neutral oxygen vacancies was 0.8 eV off."}}, "run_times": {"this_property": ["Our DFT code, r²SCAN single point (11 atoms, 100 k-points): 7 s on 4 vCPUs (Intel Xeon Platinum 8488C).", "Our DFT code, HSE06 single point with band energies (11 atoms, 100 k-points, bands at 1 k-point): 48 s on 16 vCPUs (AMD EPYC).", "Our DFT code, r²SCAN single point with band energies (11 atoms, 169 k-points, bands at 4 k-points): 10 s on 4 vCPUs (AMD EPYC).", "Our DFT code, r²SCAN DFPT Γ-point phonons, permittivity and Born charges with their ground state (11 atoms, 128 k-points, further k-points of its own for the field's response): 62 s on 16 vCPUs (AMD EPYC).", "pydefect, finite-size charge corrections, 66 runs: 2 to 6 s each on 4 vCPUs, summing to 2.5 min.", "Its runs, timed or not, include those on the perfect crystal, and any on an element, but not those behind its hull of competing phases."]}}